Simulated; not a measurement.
{"formula": "MgSn5", "space_group": "C2/m", "property": "orbital make-up of the electronic states", "method": {"name": "r²SCAN, with Löwdin's projections of the states", "program": "our DFT code", "known_error": "In our tests on 61 crystals, our DFT code and VASP agreed within 0.05 eV on a centre and 1 point on a share nine times in ten, but another choice of orbitals often changes a share by 10 to 60% of itself, and typically moves a centre by 0.1 eV, or by 0.3 for an early metal's d and 0.7 for a metal's p."}, "notes": ["Our DFT code projects the states on free atoms' orbitals, made orthogonal by Löwdin's method, and our own script averages over energy, so counts and shares are approximate.", "A shell's centre is the mean energy of the middle 80% of its filled states, over all its element's atoms, and its marks are the means around their 10% and 90% points. Its count includes its share of the bonds, so a formally empty shell has one too.", "Energies are from the Fermi level, and states are counted down to −17 eV. A shell may have gaps between its marks, so its centre is a mean and needn't be a level. Weight in a distant band can pull a mark far out, and the centre too.", "Densities of states are of both spins, and are converged to about 5%, except beside narrow peaks and in dips. Those at the Fermi level are averaged over about 0.1 eV, so beside a steep edge they take in its tail.", "The rest of the states lies in shells that aren't named, such as most elements' outer s, or in no orbital, as between the atoms. Most metals' empty p shells aren't projected on, so their neighbours' counts and shares take in part of that weight.", "These states are calculated without spin–orbit coupling, which would split Sn 5p.", "The remaining notes are on the crystal's structure and ground state.", "r²SCAN puts grey tin, the reference for Sn, about 0.1 eV per atom too far below white tin, the metal (against the real difference in Mehl et al., arXiv:2010.07168). So a metal's formation energy can be about 0.1 eV too high for each Sn atom, as our fit to measured intermetallics also finds, with a wide scatter. That changes its energy above the hull only where elemental Sn is a competing phase."], "caution": "The crystal's structure or ground state is in some doubt; see the notes after the results.", "values": {"filled_shells": {"Sn 5s": {"electrons_per_atom": 1.7, "centre_eV": -6.6, "lower_mark_eV": -10.0, "upper_mark_eV": -1.8}, "Sn 5p": {"electrons_per_atom": 2.5, "centre_eV": -3.28, "lower_mark_eV": -8.4, "upper_mark_eV": -0.5}}, "states_at_the_fermi_level_per_eV_per_atom": 0.51, "mean_states_per_eV_per_atom_in_ranges_from_the_fermi_level": {"−1.5 to 0 eV": 0.47, "−0.3 to 0 eV": 0.51, "0 to 0.3 eV": 0.49, "0 to 1.5 eV": 0.51}, "shares_at_the_fermi_level_percent": {"Sn 5p": 76, "Sn 5s": 14, "the rest": 9}, "states_at_the_fermi_level_per_eV_per_atom_of_its_element": {"Sn 5s": 0.086, "Sn 5p": 0.47}}, "structure": {"cell": {"a": 13.412, "b": 3.461, "c": 6.996, "beta": 105.75}, "sites": [["Mg", "2a", 0, 0, 0], ["Sn", "2c", 0, 0, 0.5], ["Sn", "4i", 0.3337, 0, 0.6747], ["Sn", "4i", 0.34, 0, 0.1584]], "relaxed_in": "r²SCAN", "starting_structure": "a calculated one from the Alexandria database"}, "ground_state": {"method": "r²SCAN", "program": "our DFT code", "energy_above_hull_meV_per_atom": 218, "magnetic_order": "none"}, "notes_on_the_results": {"notes": ["Within 1.5 eV of the Fermi level the density of states, per eV and atom and averaged over about 0.1 eV, is highest (0.57) at the upper end of that range. Within 1.5 eV of the Fermi level it is lowest (0.43) at −1.10 eV.", "The remaining notes are on the crystal's structure and ground state.", "Started from a learned potential's guess instead, DFT relaxes the crystal into another form, with space group C2/m and 26.77 Å³ per atom, which is 31 meV per atom lower, and which the energy above the hull doesn't count.", "Another structure of this formula, one built by analogy with a form of BaSn₅, in space group P6/mmm, lies 14 meV per atom below the crystal."]}, "run_times": {"this_property": ["Our DFT code, r²SCAN single point with density of states (6 atoms, 726 k-points, 4,000-point k-mesh for the density of states): 42 s on 16 vCPUs (AMD EPYC)."]}}